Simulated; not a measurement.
{"formula": "CaCoP2O7", "space_group": "P-1", "property": "electronic permittivity and Born charges", "method": {"name": "HSE06 perturbation theory, with the ions held, on the structure from r²SCAN+U (U = 2.3 eV on Co), in its magnetic order", "program": "dft", "known_error": "In our tests of HSE06 on 15 magnetic insulators, beside four in which it gave no value or didn't finish, the electronic permittivity was typically 6% from the measured one, and no crystal's mean error was much over 10%, except in two compounds of Eu, whose values were 20 and 51% too high."}, "notes": ["The indices and the reflectance, at normal incidence, hold well below the gap and above the vibrations, and the polarisability is by Clausius and Mossotti's relation. A single permittivity is a mean over directions, and the single index and the reflectance follow from the mean electronic permittivity. The principal indices are listed lowest first, and the birefringence is their spread.", "Tensors have x along a and y in the plane of a and b, and a Born tensor is that of the atom at its site's listed position, with a row for each direction of the field. An element's sites are numbered in the structure's order.", "The structure's stability wasn't tested in HSE06.", "The remaining notes are on the crystal's structure and ground state.", "A crystal with this formula and space group has been made, but this one began from another, predicted structure, and needn't have the same arrangement of atoms.", "In our tests on oxides, the gap in r²SCAN with a U missed measured ones by 0.5 eV on average, and was about as often too wide as too narrow.", "r²SCAN+U can choose the wrong magnetic order, or give one to a crystal that really has none."], "structure": {"cell": {"a": 6.565, "b": 6.462, "c": 6.544, "alpha": 83.16, "beta": 65.98, "gamma": 87.56}, "sites": [["Ca", "2i", 0.1914, 0.3694, 0.2634], ["Co", "2i", 0.225, 0.8505, 0.9001], ["P", "2i", 0.2544, 0.3585, 0.7666], ["P", "2i", 0.3252, 0.8729, 0.3617], ["O", "2i", 0.1326, 0.1777, 0.9474], ["O", "2i", 0.1383, 0.4383, 0.6179], ["O", "2i", 0.1509, 0.8786, 0.6008], ["O", "2i", 0.2565, 0.7643, 0.2071], ["O", "2i", 0.3025, 0.5268, 0.8869], ["O", "2i", 0.4328, 0.0857, 0.2514], ["O", "2i", 0.482, 0.27, 0.6009]], "relaxed_in": "r²SCAN+U (U = 2.3 eV on Co)", "starting_structure": "a calculated one from the Open Quantum Materials Database"}, "values": {"electronic_permittivity": 2.86, "refractive_index": 1.69, "principal_refractive_indices": [1.683, 1.689, 1.7], "birefringence": 0.017, "reflectance_below_the_gap": 0.066, "electronic_polarisability_Å3_per_formula_unit": 11.5, "electronic_permittivity_tensor": [[2.83, 0, 0.01], [0, 2.85, 0], [0.01, 0, 2.89]], "born_charges_e": [{"site": "Ca", "mean": 2.52, "tensor": [[2.48, -0.05, 0.12], [-0.17, 2.51, 0.05], [0.1, 0.01, 2.55]]}, {"site": "Co", "mean": 2.4, "tensor": [[2.38, 0.01, 0.01], [0.15, 2.33, 0.05], [0, 0, 2.49]]}, {"site": "P1", "mean": 3.57, "tensor": [[3.51, -0.08, -0.31], [-0.03, 3.72, 0.11], [0.23, -0.17, 3.49]]}, {"site": "P2", "mean": 3.59, "tensor": [[3.53, 0.12, 0.17], [-0.06, 3.56, -0.17], [-0.3, 0.3, 3.68]]}, {"site": "O1", "mean": -1.76, "tensor": [[-1.55, -0.21, 0.44], [-0.19, -2.02, 0.37], [0.33, 0.35, -1.72]]}, {"site": "O2", "mean": -1.7, "tensor": [[-1.93, 0.27, -0.5], [0.33, -1.37, 0.1], [-0.54, 0.11, -1.81]]}, {"site": "O3", "mean": -1.69, "tensor": [[-1.43, -0.05, 0.2], [-0.07, -1.18, -0.09], [0.18, -0.07, -2.45]]}, {"site": "O4", "mean": -1.69, "tensor": [[-1.66, -0.46, -0.69], [-0.27, -1.54, -0.2], [-0.55, -0.31, -1.88]]}, {"site": "O5", "mean": -1.72, "tensor": [[-1.3, -0.28, -0.17], [-0.33, -2.28, -0.38], [-0.24, -0.26, -1.6]]}, {"site": "O6", "mean": -1.7, "tensor": [[-1.65, -0.18, 0.26], [-0.29, -2.08, 0.46], [0.35, 0.3, -1.39]]}, {"site": "O7", "mean": -1.81, "tensor": [[-2.39, 0.92, 0.47], [0.92, -1.68, -0.29], [0.43, -0.26, -1.36]]}]}, "ground_state": {"method": "r²SCAN+U", "program": "dft", "energy_above_hull_meV_per_atom": 5, "magnetic_order": "antiferromagnetic"}, "notes_on_the_results": {"notes": ["The remaining notes are on the crystal's structure and ground state.", "The crystal lies 5 meV per atom above another structure of this formula, one built by analogy with a form of CaCuP₂O₇, in space group P2_1/c."]}, "run_times": {"this_property": ["HSE06 single point (44 atoms, 8 k-points, spin-polarised): 13 min on 16 vCPUs (Intel Xeon).", "HSE06 DFPT permittivity and Born charges with their ground state (44 atoms, 8 k-points, further k-points of its own for the field's response, spin-polarised): 27 min on 32 vCPUs (Intel Xeon).", "Together these used 18 vCPU-hours."]}}